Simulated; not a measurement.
{"film": "amorphous Ga–Zn oxide (Ga:Zn = 1:2)", "defect": "one added F", "series": "Added F atoms in amorphous Ga–Zn oxide (Ga:Zn = 1:2), from site to site", "method": "Plane-wave PAW DFT in our DFT code, at the one k-point (¼, ¼, ¼) and at the film's own fixed lattice. r²SCAN found the structures, with the middle of a smooth cutoff at 330 eV in the searches and then at 540 eV. HSE06, DD-PBE0 and HISS are single points at those structures, at 510 eV. DD-PBE0 has 1/ε∞ = 0.302 of exact exchange, by the film's calculated ε∞, and HISS is a double range-separated hybrid. An even number of electrons was relaxed without spin, and then tested for a lower magnetic state in r²SCAN, but not in the hybrids. \"HSE06, relaxed\" is no single point, but has each structure converged again in HSE06. At each charge DFT relaxed starting structures about the site. Where a first round of those gave a form of the wanted sort, with an even number of electrons, a learned potential proposed more. The lowest form of that sort was taken, which needn't be the lowest in the cell. Where hops were searched, it then settled, step by step, into any lower minimum that it reaches with its charge kept, either over less than 0.2 eV or, if that minimum is no hop away, by a way no higher than its lowest hop. The film wasn't annealed about it. Only the ion F⁻ was searched, between the film's atoms or in the place of an O that it pushes out. The first starts lay within about 3.5 Å of the chosen O, and were followed wherever they relaxed to. A formation energy has the Fermi level at the same method's conduction edge, counts F from ½F₂ at rest, and has Kumagai and Oba's correction for a charge's images. The edges are from a 2×2×2 mesh through Γ. Electrons that spread over more than a quarter of the atoms are the band's, and give no value. Atoms' charges and spins, lengths and harmonic wavenumbers are r²SCAN's, the last with all but the defect's own atoms held. A free energy adds the ideal gases, those atoms' modes and an O₂'s spin states, less the chosen O's three modes for each O of the film that those atoms include or replace, and no other change in the film's vibrations or edges. To see whether the glass itself had relaxed, each of r²SCAN's forms was undone and relaxed, which can miss a gain. A form one hop away wasn't, and may include one. It's the end of a hop that was recorded, and others may end lower. In, Ga and Zn count as bonded to O, F or N within 2.65, 2.35 and 2.5 Å, and to Cl within 0.35 more. Two anions are bonded within 2.1 Å, or 2.3 with Cl. A metal's count of O leaves out an added O₂. Its bond to O is broken or made if it passes that length by 0.15 Å on both sides. Coordinates are in Å from the middle of the defect's anions, or from the O that has most of a lone hole, as are a form's distances to the chosen site and to other forms. The film's change leaves out any atom that is added or taken out, with its bonds.", "film's_making": "The film is modelled by 7 cubic, periodic and stoichiometric cells of 156 atoms, with no surface and no hydrogen of their own. A learned potential cooled each from a melt, at 30 K/ps from 1,900 to 700 K, at no pressure. Most compositions were cooled more slowly, but those like this one then tend to crystallise. 1 more of this film's cells was dropped for beginning to crystallise. r²SCAN relaxed the cells to zero pressure, though a cube keeps a shear stress of about 1 GPa, and aged them: it put a vacancy (neutral, and +2) or a proton at each O, or a hydride beside each metal atom, relaxed, undid that and relaxed again, and kept any form that was over 0.04 eV lower with no O–O or metal–metal bond. A wider search can still find lower ones. A sputtered or ALD film isn't made so, and its structure may differ.", "known_errors": "At 30 sites of ten such defects in three compositions, r²SCAN's search was repeated with up to twice the starts and other random shakes. Of their 55 forms, 51 kept their energy within 0.05 eV. The other four differed by 0.3 to 0.5 eV (20 to 35% of r²SCAN's mean gap), two each way, so a search can miss a lower form. In cells four times as large, relaxed again in r²SCAN at the lower cutoff and with no new search, 55 formation energies moved by 0.13 eV, and 39 levels by 0.12 (root mean squares; both about 9% of that gap). Those of charged added O, of two holes and of two trapped electrons moved by up to 0.5. At the same structures, 16 r²SCAN levels differed in VASP by 0.04 eV, and 47 formation energies by 0.08 (root mean squares; 3 and 6% of that gap).", "lab_check": "No energy or level of this defect in an amorphous film was compared with a measurement, so those and their trends with composition are unchecked. In crystals, the enthalpies of making ZnF₂ and GaF₃ from their metals' oxides and F₂, with O₂ given off, were compared with measured ones, at 298 K and with r²SCAN's harmonic modes. HSE06's were 2.5% off (0.05 eV for each F; a root mean square), within our bar of 0.2 eV, r²SCAN's and DD-PBE0's 3%, and HISS's 6%. HSE06's gap of amorphous InGaZnO₄ is 21% under measured ones, and DD-PBE0's and HISS's are 8 to 9% over.", "cell": {"atoms": "Ga24 Zn48 O84", "side_Å": 12.56, "film's_density_g/cm³": 5.14}, "site": "cell 1, site 123, an O that was chosen at random, apart from its cell's others", "cell's_gap_eV": {"r²SCAN": 1.54, "HSE06": 2.8, "DD-PBE0": 4.03, "HISS": 3.71, "HSE06, relaxed": 2.83}, "calculated_static_permittivity_in_the_correction": 10.6, "charges": [{"charge": "−1", "starting_structures": "54", "it_is": "a fluoride ion", "its_anions": [{"atom": "F", "its_metals_(and_how_many_O_each_has)": "Zn at 2.04 Å (4 O), Zn at 2.07 Å (4 O), Zn at 2.23 Å (4 O)", "Bader_charge_e": -0.79}], "from_the_chosen_site_Å": 7.76, "film's_change": {"furthest_move": "O by 0.48 Å", "bonds_broken": "1 Zn–O", "bonds_made": "1 Zn–O"}, "atoms_within_3.5_Å_xyz": "F 0.00 0.00 0.00; Zn 0.30 -1.91 0.64; Zn -1.54 1.04 0.91; Zn -1.28 -0.37 -1.78; O -1.26 -2.18 -0.71; O -2.68 0.06 -0.36; O 1.82 1.73 -1.25; O -0.56 2.61 1.38; O 1.38 -1.47 2.23; O -1.29 0.39 2.81; O 0.05 -0.25 -3.21; O 3.23 -0.50 0.00; Ga 2.81 -0.44 1.83; Ga -2.89 -1.76 0.06; Zn 1.73 0.69 -2.82; O 1.79 -2.89 -0.28", "its_own_atoms'_wavenumbers_cm⁻¹": [324, 290, 196], "formation_energy_eV": {"r²SCAN": -3.52, "HSE06": -3.57, "DD-PBE0": -4.16, "HISS": -4.2, "HSE06, relaxed": -3.58}, "of_which_the_images'_correction_in_r²SCAN_eV": 0.13, "to_add_for_a_free_energy_eV": {"against": "1 bar of F₂", "100 °C": 0.32, "250 °C": 0.44}}], "note_on_the_runs": "A run of rough relaxations has up to four, with the time of all and the steps of the longest.", "run_times": ["rough r²SCAN relaxations of a search, in our DFT code, 16 runs (156 to 157 atoms): 77 to 1,168 s each on 4 vCPUs (AMD EPYC, Intel Xeon).", "relaxations with a learned potential, and not DFT (157 atoms): 6 s on one shared H100.", "r²SCAN relaxation and single point, in our DFT code (157 atoms): 762 s on 8 vCPUs (Intel Xeon).", "single points in HSE06, DD-PBE0, HISS, with the search for lower states, in our DFT code (157 atoms): 53 s on one H100.", "HSE06 relaxation and single point, in our DFT code (157 atoms): 21 s on one H100.", "r²SCAN force constants by finite differences, in our DFT code, 2 runs (156 to 157 atoms): 247 to 309 s each on 8 vCPUs (AMD EPYC, Intel Xeon).", "the molecule F₂ in each method, with its modes, in our DFT code (2 atoms): 195 s on 8 vCPUs (AMD EPYC).", "rough r²SCAN relaxations of a search, in our DFT code (156 atoms): 7 s on one H200.", "r²SCAN relaxation and single point, in our DFT code (156 atoms): 11 s on one H200.", "single points in HSE06, DD-PBE0, HISS, with the search for lower states, in our DFT code (156 atoms): 33 s on one H200.", "HSE06 relaxation and single point, in our DFT code (156 atoms): 18 s on one H200.", "single points in r²SCAN, HSE06, DD-PBE0, HISS, with the search for lower states, in our DFT code (156 atoms): 92 s on one H200.", "single points in HSE06, with the search for lower states, in our DFT code (156 atoms): 30 s on one H200."]}